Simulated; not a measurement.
{"formula": "K3AuGe4", "space_group": "Pmmn", "property": "relaxed structure and formation energy", "method": {"name": "r²SCAN", "program": "dft", "known_error": "On alloys and other crystals with few anions or none in our tests, it missed measured formation enthalpies by 0.05 eV per atom and volumes by 1.5% on average. Its competing phases and elements may have used one too. Put on one zero, their energies agreed within 0.13 meV per atom in nine of ten, but about one magnetic run in fifty ended in another state."}, "notes": ["A learned potential took the relaxation's first steps, and DFT finished it. No distortion of lower symmetry was looked for, except any that an order of spins or orbitals brings, so the crystal may be unstable against one.", "The values with spin–orbit coupling rest on a further run, with no atom moved. All the others leave it out.", "The hull is built from a list of measured and predicted phases of these elements, in the same method. Most of those were relaxed by a learned potential and then loosely by DFT, which in a few left the potential's cell as it was.", "In our tests the cohesive energies of 22 transition metals missed by 0.4 eV per atom on average, and a compound carries its elements' errors in proportion.", "A label such as K1 counts that element's sites, in the structure's order.", "The formation energy is relative to bcc K, fcc Au and diamond Ge.", "Our list of phases has no other structure of this formula, so none was compared.", "In an intermetallic compound, boride, carbide or silicide of a transition metal, the gap in r²SCAN can be too wide as well as too narrow."], "values": {"formation_energy_eV_per_atom": -0.316, "energy_above_hull_meV_per_atom": 0, "cohesive_energy_eV_per_atom": 3.0, "band_gap_eV": 0.97, "gap_is_direct": false, "least_direct_gap_eV": 1.08, "density_g_per_cm3": 4.13, "volume_Å3_per_atom": 30.41, "magnetic_order": "none", "formation_energy_with_spin_orbit_eV_per_atom": -0.317, "band_gap_with_spin_orbit_eV": 0.89, "least_direct_gap_with_spin_orbit_eV": 1.01, "dimensions_of_bonding": 3, "is_polar": false, "nearest_neighbours_Å": {"Ge–Ge": 2.54, "Au–Ge": 2.6, "K–Au": 3.27}, "neighbours": {"K1": "2 Au at 3.41 Å, 8 Ge (2 at 3.54, 2 at 3.74 and 4 at 3.93 Å) and 2 K at 3.76 Å [2 more Ge at 4.62 Å]", "K2": "1 Au at 3.27 Å, 8 Ge at 3.49 to 3.77 Å and 3 K (1 at 3.76 and 2 at 3.94 Å)", "Au": "4 Ge (2 at 2.60 and 2 at 2.63 Å) and 4 K (2 at 3.27 and 2 at 3.41 Å)", "Ge1": "3 Ge (2 at 2.54 and 1 at 2.75 Å), 1 Au at 2.60 Å and 6 K at 3.49 to 3.93 Å [1 more K at 4.62 Å]", "Ge2": "3 Ge (2 at 2.54 and 1 at 2.73 Å), 1 Au at 2.63 Å and 6 K at 3.51 to 3.74 Å"}, "lowest_mixture_of_other_formulas": [{"formula": "KGe", "space_group": "P-43n", "share_of_atoms": 0.607, "formation_energy_eV_per_atom": -0.29, "structure_is_from": "the Materials Project"}, {"formula": "K4Au7Ge2", "space_group": "R-3m", "share_of_atoms": 0.232, "formation_energy_eV_per_atom": -0.374, "structure_is_from": "the Materials Project"}, {"formula": "Ge", "share_of_atoms": 0.161}], "energy_above_that_mixture_meV_per_atom": -53}, "measured": ["Measured at an unlisted temperature: a = 6.655 Å, b = 11.911 Å and c = 6.081 Å (Zachwieja and Wlodarski, Zeitschrift für anorganische und allgemeine Chemie, 2004; COD 1510174). The relaxed volume is 0.9% larger. In the measured cell, the relaxed fractional coordinates put every atom within 0.02 Å of its measured place.", "Measured: volume 30.13 Å³/atom (diffraction)."], "structure": {"origin_choice": 2, "cell": {"a": 6.688, "b": 11.918, "c": 6.104}, "sites": [["K", "2a", 0.25, 0.25, 0.0761], ["K", "4e", 0.25, 0.0139, 0.6678], ["Au", "2b", 0.25, 0.75, 0.812], ["Ge", "4e", 0.25, 0.6346, 0.1744], ["Ge", "4f", 0.5462, 0.25, 0.5557]], "relaxed_in": "r²SCAN", "before_relaxation": {"source": "a measured one from the Crystallography Open Database", "space_group": "Pmmn", "origin_choice": 2, "cell": {"a": 6.655, "b": 11.911, "c": 6.081}, "sites": [["K", "2a", 0.25, 0.25, 0.0785], ["K", "4e", 0.25, 0.0141, 0.6692], ["Au", "2b", 0.25, 0.75, 0.8092], ["Ge", "4e", 0.25, 0.6349, 0.172], ["Ge", "4f", 0.5449, 0.25, 0.5576]]}}, "notes_on_the_results": {"notes": ["The relaxed crystal is itself among the listed phases, one from the Materials Project, and the Materials Project or the COD lists a sample in its space group.", "No moments survive from a start with parallel spins.", "The band gap is indirect, from Γ to the zone-boundary point k = (0.5, 0.5, 0). The least direct gap lies at a point near k = (0, 0, 0.06). Here k is in the reciprocal axes of the conventional cell."]}, "run_times": {"relaxation_and_ground_state": ["r²SCAN single point, 3 runs (16 atoms): from 14 s (18 k-points) to 29 s (72 k-points) on 4 vCPUs (AMD EPYC), summing to 59 s.", "r²SCAN relaxation (16 atoms, 24 k-points, 6 steps): 29 s on 4 vCPUs (AMD EPYC).", "r²SCAN single point with band energies, 2 runs (16 atoms, 24 k-points): 10 s (bands at 32 k-points) and 18 s (bands at 59 k-points) on 16 vCPUs (AMD EPYC).", "r²SCAN single point with band energies (16 atoms, 24 k-points, bands at 8 k-points): 11 s on 4 vCPUs (AMD EPYC).", "r²SCAN+SOC single point with band energies (16 atoms, 18 k-points, bands at 11 k-points): 23 s on 16 vCPUs (AMD EPYC).", "Together these used 20 vCPU-minutes."]}}